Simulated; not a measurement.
{"formula": "Y5Os2O12", "space_group": "C2/m", "property": "effective masses", "method": {"name": "r²SCAN without spin–orbit coupling or phonons, as the bare bands' conductivity masses, averaged over each edge's carriers at 300 K", "program": "The DFT code and BoltzTraP2 26.3.1"}, "notes": ["A carrier's mass is the harmonic mean over directions.", "The distance to the next band is the least at one k-point, among the states within 0.1 eV of the edge.", "The masses are averaged over magnetic domains.", "Spin–orbit coupling on its heavy atoms can change the masses markedly.", "The moments are held in their order, which a real crystal may have lost at 300 K. Another order, even of nearly the same energy, can halve or double a heavy mass.", "Values are capped at 50 mₑ. A heavier mass is only rough, and the interpolation's noise can make it far too light.", "The remaining notes are on the crystal's structure and ground state.", "The magnetic orders were compared without spin–orbit coupling, which is strong on Os, and can change which is lowest.", "r²SCAN can choose the wrong magnetic order, or give one to a crystal that really has none."], "caution": "Some of these results are doubtful; see the notes after them.", "values": {"electron_mass_mₑ": 8.9, "electron_masses_by_direction_mₑ": {"at 2° from a": 4.3, "along b": 16, "at 2° from the normal to the ab plane": 22}, "electron_density_of_states_mass_mₑ": 7.5, "effective_density_of_conduction_states_at_300_K_per_cm3": 5.2e+20, "distance_to_the_next_conduction_band_of_its_spin_eV": 0.36, "hole_mass_mₑ": 19, "hole_masses_by_direction_mₑ": {"along a": 9.8, "along b": 20, "normal to the ab plane": "over 50"}, "hole_density_of_states_mass_mₑ": 15, "effective_density_of_valence_states_at_300_K_per_cm3": 1.5e+21, "distance_to_the_next_valence_band_of_its_spin_eV": 0.0}, "structure": {"cell": {"a": 12.459, "b": 5.627, "c": 7.448, "beta": 107.7}, "sites": [["Y", "2a", 0, 0, 0], ["Y", "4i", 0.302, 0, 0.1415], ["Y", "4i", 0.3118, 0, 0.6711], ["Os", "4h", 0, 0.2201, 0.5], ["O", "4i", 0.0008, 0, 0.2962], ["O", "4i", 0.4988, 0, 0.3257], ["O", "8j", 0.1533, 0.2517, 0.0734], ["O", "8j", 0.165, 0.2504, 0.5844]], "relaxed_in": "r²SCAN", "starting_structure": "a calculated one from the Open Quantum Materials Database"}, "ground_state": {"method": "r²SCAN", "program": "dft", "energy_above_hull_meV_per_atom": 7, "magnetic_order": "antiferromagnetic"}, "notes_on_the_results": {"notes": ["Holes: 9.75 mₑ along a, 20.5 along b and 96 normal to the ab plane, with a harmonic mean of 18.6. Their density-of-states mass, with all bands and valleys, is 15.3 mₑ. At the edge's own wavevector, the next band of its spin lies 0.12 eV lower. Among the states within 0.1 eV of the edge, that vertical distance falls to zero.", "The gap of these bands, 0.54 eV, is well under HSE06's, 1.42, but HSE06 can overstate the gaps of such compounds, so either may be the nearer.", "The real crystal may be a metal, without these band edges.", "The magnetic cell is twice as large as the crystal's primitive cell. That folds the bands, so the next band can be the same one, brought from another wavevector.", "The remaining notes are on the crystal's structure and ground state.", "Without a U, the gap in r²SCAN of a compound with moments on an open d shell can be several times too narrow."], "on_the_method": {"known_error": "We have no test on magnets or on bands as narrow as its electrons' and holes', whose masses depend strongly on the functional, and whose real carriers often hop as small polarons."}}, "run_times": {"this_property": ["r²SCAN single point with band energies, 5 runs (38 atoms, 90 k-points, spin-polarised): from 38 s (bands at 7 k-points) to 4.6 min (bands at 320 k-points) on 16 vCPUs, summing to 11 min.", "BoltzTraP2, band interpolation and Boltzmann transport (38 atoms, 12 bands, 318 irreducible k-points): 6 s on 4 vCPUs (AMD EPYC).", "Together these used 3.0 vCPU-hours."]}}